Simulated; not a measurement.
{"formula": "NiPt7", "space_group": "Fm-3m", "property": "band gap", "method": {"name": "HSE06, without phonons or spin–orbit coupling", "program": "dft", "known_error": "In our tests HSE06 closed several narrow gaps, of up to 0.3 eV, and an optical one of 0.75 eV. A zero can also be false where the real crystal has a lower symmetry."}, "notes": ["The remaining notes are on the crystal's structure and ground state.", "r²SCAN can give a metal moments that are too large, or that the real one lacks, and can choose the wrong order."], "caution": "The crystal's structure or ground state is in some doubt; see the notes after the results.", "values": {"band_gap_eV": 0.0}, "structure": {"cell": {"a": 7.805}, "sites": [["Ni", "4a", 0, 0, 0], ["Pt", "4b", 0.5, 0.5, 0.5], ["Pt", "24d", 0, 0.25, 0.25]], "relaxed_in": "r²SCAN", "starting_structure": "a calculated one from the Alexandria database"}, "ground_state": {"method": "r²SCAN", "program": "dft", "energy_above_hull_meV_per_atom": 4, "band_gap_eV": 0.0, "band_gap_with_spin_orbit_eV": 0.0, "magnetic_order": "antiferromagnetic"}, "notes_on_the_results": {"notes": ["The remaining notes are on the crystal's structure and ground state.", "In its magnetic order, a distortion strains the crystal by up to 0.5%, which is averaged out in the structure that is given."]}, "run_times": {"this_property": ["HSE06 single point with band energies (16 atoms, 64 k-points, bands at 10 k-points, spin-polarised): 21 min on 16 vCPUs (AMD EPYC).", "HSE06 single point (16 atoms, 64 k-points, spin-polarised): 14 min on 16 vCPUs (AMD EPYC).", "Together these used 9.4 vCPU-hours."]}}